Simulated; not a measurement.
{"formula": "TiNiSi", "space_group": "Pnma", "property": "shifts of the vibrations at Γ with pressure", "method": {"name": "harmonic modes at Γ, from force constants by perturbation theory in r²SCAN, in cells with 2% less and more volume, with the shape and atoms relaxed", "program": "The DFT code, with our own scripts for the modes and their slopes", "known_error": "In our only test on a metal, Sb, the slope was nearly twice the measured one, while in 14 insulators without moments, half of 62 measured slopes, all under 10 cm⁻¹ per GPa, were met within 0.4."}, "notes": ["A Grüneisen parameter is −d ln ν/d ln V, and a slope is that times the frequency over the bulk modulus, both at zero pressure and 0 K.", "In our tests, two codes' Grüneisen parameters differed by up to 0.15 for lines above 170 cm⁻¹, and mostly by up to 0.4 for those from 90 to 150, and none under 90 was compared. For a line near 90 cm⁻¹ that pressure softens fast, they were −5.9 and −4.4.", "In our tests on 20 non-magnetic metals in r²SCAN, 1.5 times the k-points along each axis changed the highest line's Grüneisen parameter by 3% or less in 18, and by 10 and 14% in the other two.", "The k-points can move a metal's low modes far: in our tests a denser mesh raised one by half in one metal, and made a large imaginary one real in another."], "caution": "Some of these results are doubtful; see the notes after them.", "values": {"highest_mode_slope_cm-1_per_GPa": 3.8, "highest_mode_gruneisen_parameter": 1.64, "least_gruneisen_parameter_of_modes_from_50_cm-1": 1.2, "modes": [{"frequency_cm-1": 157, "symmetry": "Au", "allowed_in": "neither Raman nor infrared", "gruneisen_parameter": 1.8, "slope_cm-1_per_GPa": 1.5, "kinetic_energy_and_motion": "Ni 87%"}, {"frequency_cm-1": 167, "symmetry": "Ag", "allowed_in": "Raman", "gruneisen_parameter": 1.2, "slope_cm-1_per_GPa": 1.1, "kinetic_energy_and_motion": "Ni 44%, Ti 29%, Si 27%"}, {"frequency_cm-1": 167, "symmetry": "B1g", "allowed_in": "Raman", "gruneisen_parameter": 1.6, "slope_cm-1_per_GPa": 1.4, "kinetic_energy_and_motion": "Ti 46%, Ni 31%, Si 23%"}, {"frequency_cm-1": 169, "symmetry": "B1u", "allowed_in": "infrared", "gruneisen_parameter": 1.3, "slope_cm-1_per_GPa": 1.2, "kinetic_energy_and_motion": "Ni 72%"}, {"frequency_cm-1": 187, "symmetry": "B3u", "allowed_in": "infrared", "gruneisen_parameter": 1.54, "slope_cm-1_per_GPa": 1.6, "kinetic_energy_and_motion": "Ni 57%, Ti 35%"}, {"frequency_cm-1": 192, "symmetry": "Ag", "allowed_in": "Raman", "gruneisen_parameter": 1.44, "slope_cm-1_per_GPa": 1.5, "kinetic_energy_and_motion": "Ni 47%, Ti 33%, Si 20%"}, {"frequency_cm-1": 194, "symmetry": "B3g", "allowed_in": "Raman", "gruneisen_parameter": 1.85, "slope_cm-1_per_GPa": 1.9, "kinetic_energy_and_motion": "Ni 86%"}, {"frequency_cm-1": 216, "symmetry": "B2g", "allowed_in": "Raman", "gruneisen_parameter": 1.61, "slope_cm-1_per_GPa": 1.9, "kinetic_energy_and_motion": "Ni 60%, Ti 28%"}, {"frequency_cm-1": 221, "symmetry": "B1g", "allowed_in": "Raman", "gruneisen_parameter": 1.78, "slope_cm-1_per_GPa": 2.1, "kinetic_energy_and_motion": "Ni 61%, Ti 39%"}, {"frequency_cm-1": 226, "symmetry": "B2g", "allowed_in": "Raman", "gruneisen_parameter": 1.84, "slope_cm-1_per_GPa": 2.2, "kinetic_energy_and_motion": "Ni 85%"}, {"frequency_cm-1": 232, "symmetry": "Ag", "allowed_in": "Raman", "gruneisen_parameter": 1.63, "slope_cm-1_per_GPa": 2.0, "kinetic_energy_and_motion": "Ni 62%, Ti 35%"}, {"frequency_cm-1": 233, "symmetry": "B2u", "allowed_in": "infrared", "gruneisen_parameter": 2.07, "slope_cm-1_per_GPa": 2.6, "kinetic_energy_and_motion": "Ti 51%, Ni 49%"}, {"frequency_cm-1": 234, "symmetry": "B1u", "allowed_in": "infrared", "gruneisen_parameter": 1.88, "slope_cm-1_per_GPa": 2.4, "kinetic_energy_and_motion": "Ti 47%, Ni 45%"}, {"frequency_cm-1": 237, "symmetry": "B2g", "allowed_in": "Raman", "gruneisen_parameter": 1.73, "slope_cm-1_per_GPa": 2.2, "kinetic_energy_and_motion": "Ni 48%, Ti 39%"}, {"frequency_cm-1": 239, "symmetry": "B3u", "allowed_in": "infrared", "gruneisen_parameter": 1.87, "slope_cm-1_per_GPa": 2.4, "kinetic_energy_and_motion": "Ni 57%, Ti 37%"}, {"frequency_cm-1": 240, "symmetry": "Au", "allowed_in": "neither Raman nor infrared", "gruneisen_parameter": 1.83, "slope_cm-1_per_GPa": 2.4, "kinetic_energy_and_motion": "Ti 98%"}, {"frequency_cm-1": 250, "symmetry": "B3g", "allowed_in": "Raman", "gruneisen_parameter": 1.9, "slope_cm-1_per_GPa": 2.5, "kinetic_energy_and_motion": "Ti 98%"}, {"frequency_cm-1": 251, "symmetry": "Ag", "allowed_in": "Raman", "gruneisen_parameter": 1.95, "slope_cm-1_per_GPa": 2.6, "kinetic_energy_and_motion": "Ti 67%, Ni 32%"}, {"frequency_cm-1": 251, "symmetry": "B3u", "allowed_in": "infrared", "gruneisen_parameter": 1.86, "slope_cm-1_per_GPa": 2.5, "kinetic_energy_and_motion": "Ti 67%, Ni 31%"}, {"frequency_cm-1": 278, "symmetry": "B2g", "allowed_in": "Raman", "gruneisen_parameter": 1.75, "slope_cm-1_per_GPa": 2.6, "kinetic_energy_and_motion": "Ti 98%"}, {"frequency_cm-1": 288, "symmetry": "B1u", "allowed_in": "infrared", "gruneisen_parameter": 1.82, "slope_cm-1_per_GPa": 2.8, "kinetic_energy_and_motion": "Ti 77%, Ni 22%"}, {"frequency_cm-1": 365, "symmetry": "B3u", "allowed_in": "infrared", "gruneisen_parameter": 1.69, "slope_cm-1_per_GPa": 3.3, "kinetic_energy_and_motion": "Si 88%; stretches Ni–Si"}, {"frequency_cm-1": 377, "symmetry": "B2g", "allowed_in": "Raman", "gruneisen_parameter": 1.43, "slope_cm-1_per_GPa": 2.9, "kinetic_energy_and_motion": "Si 91%"}, {"frequency_cm-1": 380, "symmetry": "B1u", "allowed_in": "infrared", "gruneisen_parameter": 1.63, "slope_cm-1_per_GPa": 3.3, "kinetic_energy_and_motion": "Si 79%; stretches Ni–Si"}, {"frequency_cm-1": 386, "symmetry": "Ag", "allowed_in": "Raman", "gruneisen_parameter": 1.8, "slope_cm-1_per_GPa": 3.7, "kinetic_energy_and_motion": "Si 74%; stretches Ni–Si"}, {"frequency_cm-1": 400, "symmetry": "Au", "allowed_in": "neither Raman nor infrared", "gruneisen_parameter": 1.54, "slope_cm-1_per_GPa": 3.3, "kinetic_energy_and_motion": "Si 88%; stretches Ni–Si"}, {"frequency_cm-1": 402, "symmetry": "B2g", "allowed_in": "Raman", "gruneisen_parameter": 1.71, "slope_cm-1_per_GPa": 3.7, "kinetic_energy_and_motion": "Si 81%, Ti 18%; stretches Ni–Si"}, {"frequency_cm-1": 408, "symmetry": "B3u", "allowed_in": "infrared", "gruneisen_parameter": 1.51, "slope_cm-1_per_GPa": 3.3, "kinetic_energy_and_motion": "Si 75%, Ti 21%; stretches Ni–Si"}, {"frequency_cm-1": 408, "symmetry": "B1u", "allowed_in": "infrared", "gruneisen_parameter": 1.52, "slope_cm-1_per_GPa": 3.3, "kinetic_energy_and_motion": "Si 78%; stretches Ni–Si"}, {"frequency_cm-1": 411, "symmetry": "B3g", "allowed_in": "Raman", "gruneisen_parameter": 1.52, "slope_cm-1_per_GPa": 3.4, "kinetic_energy_and_motion": "Si 86%; stretches Ni–Si"}, {"frequency_cm-1": 415, "symmetry": "Ag", "allowed_in": "Raman", "gruneisen_parameter": 1.6, "slope_cm-1_per_GPa": 3.6, "kinetic_energy_and_motion": "Si 74%, Ti 23%; stretches Ni–Si"}, {"frequency_cm-1": 429, "symmetry": "B2u", "allowed_in": "infrared", "gruneisen_parameter": 1.55, "slope_cm-1_per_GPa": 3.6, "kinetic_energy_and_motion": "Si 79%; stretches Ni–Si"}, {"frequency_cm-1": 434, "symmetry": "B1g", "allowed_in": "Raman", "gruneisen_parameter": 1.64, "slope_cm-1_per_GPa": 3.8, "kinetic_energy_and_motion": "Si 77%; stretches Ni–Si"}], "bulk_modulus_GPa": 186, "percent_change_of_axes_for_1_percent_of_volume": {"a": 0.36, "b": 0.34, "c": 0.3}}, "structure": {"cell": {"a": 6.128, "b": 3.642, "c": 6.967}, "sites": [["Ti", "4c", 0.0218, 0.25, 0.1814], ["Ni", "4c", 0.1401, 0.25, 0.5603], ["Si", "4c", 0.2667, 0.25, 0.8787]], "relaxed_in": "r²SCAN", "starting_structure": "a measured one from the Crystallography Open Database"}, "ground_state": {"method": "r²SCAN", "program": "dft", "energy_above_hull_meV_per_atom": 0, "magnetic_order": "none"}, "notes_on_the_results": {"notes": ["If it's really a metal, free electrons largely hide the infrared lines.", "A separate calculation of its harmonic spectrum, by frozen waves, found no imaginary mode at its own wavevectors.", "The remaining notes are on the crystal's structure and ground state.", "Learned potentials relaxed some other structures of this formula and put them higher, and DFT didn't calculate them, so one may still be lower."]}, "run_times": {"this_property": ["r²SCAN relaxation in a fixed cell, 6 runs (12 atoms, 588 k-points): from 12 s (2 steps) to 28 s (4 steps) on 16 vCPUs, summing to 2.1 min.", "r²SCAN DFPT Γ-point phonons with their ground state, 3 runs (12 atoms, 588 k-points): 19 to 45 min each on 16 vCPUs, summing to 91 min.", "Together these used 25 vCPU-hours."]}}